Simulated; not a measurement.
{"formula": "BaHf(PO4)2", "space_group": "P-3m1", "property": "point defect", "of": {"defect": "Ba on Hf's site"}, "method": {"name": "r²SCAN supercell at one k-point, searched from several starting structures in PBEsol, corrected for its size, and set against HSE06's band edges", "program": "VASP 6.6.1, with our DFT code for the band edges and the permittivity, and pydefect 0.10.1 for the correction"}, "notes": ["Charges from +2 to −2 were calculated, in a supercell of 96 atoms whose images lie 10.5 Å apart. There, at one mean-value k-point, away from Γ, VASP relaxed 15 defect structures with PBEsol, and then, with r²SCAN, the best at each charge that the defect held. A relaxation stops, often at its first step in the second functional, once it is predicted to gain under 4 meV more in the first or 8 meV in the second, and that gain is counted. One that runs out of steps may have up to 50 meV left. The size correction (after Kumagai and Oba) uses a static permittivity of 8.9 to 13.9 by axis.", "The band edges are HSE06's, by our DFT code, 6.3 eV apart. Aligned by the mean electrostatic potential, HSE06's valence-band top lies 0.80 eV below r²SCAN's, and its conduction-band bottom 0.38 eV above r²SCAN's, whose gap is 5.08 eV with the supercell's settings. These values leave out spin–orbit coupling, which narrows the ground state's gap by 0.02 eV. Unless it is said below, a deep level stays put while those edges move, so its depth changes by that edge's shift.", "Each charge's spin was chosen at a k-point that splits degenerate levels, and in PBEsol unless another came close there, so a higher one may be the true one. Only the nearest neighbours are listed, so longer bonds may be left out.", "The remaining notes are on the crystal's structure and ground state.", "The gap in r²SCAN is typically 20 to 30% too narrow, by our tests."], "caution": "Some of these results are doubtful; see the notes after them.", "structure": {"cell": {"a": 5.263, "c": 7.517}, "sites": [["Ba", "1a", 0, 0, 0], ["Hf", "1b", 0, 0, 0.5], ["P", "2d", "1/3", "2/3", 0.256], ["O", "2d", "1/3", "2/3", 0.0559], ["O", "6i", 0.1752, 0.8248, 0.3292]], "relaxed_in": "r²SCAN", "starting_structure": "a calculated one from the Materials Cloud three-dimensional crystals database, as copied in the data set Massive Atomic Diversity"}, "values": {"stable_charges": null, "transition_levels": null}, "ground_state": {"method": "r²SCAN", "program": "our DFT code", "energy_above_hull_meV_per_atom": 8, "magnetic_order": "none"}, "notes_on_the_results": {"notes": ["The defect's levels aren't settled, since at a charge of +2 and −2 the whole cell rearranged. Started from the same rearrangement, the perfect supercell gains nothing that matters in PBEsol, so the rearrangement is the defect's own, and reaches too far for this cell.", "The study goes on without counting those runs of the defect, so none of the numbers below is settled. That leaves no calculated state at a charge of +2 and −2, though one there may be stable. It may lie far lower, so any formation energy below may be far too high, and any charge beyond those that were calculated is a guess. Started from the distortion around one of the defect's states, the perfect supercell falls by 0.11 eV in PBEsol, and each state's energy may hold a gain of that kind. As the Fermi level rises through the gap, the defect's charge goes from +1 to −1. (+1/−1) lies 0.96 eV above the valence-band top and 5.31 eV below the conduction-band bottom. It takes more than one electron at once (negative U), and there the charge 0 lies 0.41 eV higher. At a charge of +1 the hole has a wide orbital made of the band's own states, so that hole's energy is counted from the valence-band top, and moves with it from r²SCAN to HSE06. But one of the defect's orbitals is on the border between those that move with their band edge and those that don't, which leaves its donor level (between 4.91 and 5.31 eV below the conduction-band bottom), its acceptor level (between 0.96 and 1.36 eV above the valence-band top), its deepest level (between 0.96 and 1.36 eV from the nearer band edge) and its formation energy unsettled.", "At a charge of −1, with one unpaired electron and 67% of the atoms' spin on seven O, it has 6 O at 2.56 to 2.62 Å, where Hf had 6 O at 2.05 Å, and lies 0.5 Å off the site, and 5 O atoms have moved 0.8 to 1.0 Å away from the defect's site. At a charge of +1, with three unpaired electrons and 53% of the atoms' spin on five O, it has 6 O at 2.59 to 2.64 Å, where Hf had 6 O at 2.05 Å, and lies 0.4 Å off the site, and 6 O atoms have moved 0.7 to 1.0 Å off their sites.", "Formation energy, not settled: 3.78 eV with the Fermi level in mid-gap (5.01 eV at the valence-band top and 0.65 eV at the conduction-band bottom), under the conditions of growth that favour the defect most, with chemical potentials, counted from the elements at 0 K, of −6.66 eV for Ba and −9.50 eV for Hf, in equilibrium with O₂ gas at 1000 K and 1 bar and solid Ba₂P₂O₇ from the Materials Project. Under the conditions that favour it least, it costs 2.82 eV more.", "At a charge of +1 the defect can capture an electron from the conduction-band bottom, which frees 4.90 eV. Its luminescence isn't settled, since its levels aren't, so these numbers are only for information. The atoms then move, by 5.8 amu^½ Å in mass-weighted distance, and give 0.49 eV to phonons, so the emission peaks at 4.41 eV. Of that relaxation, 0.35 eV is the correction for the cell's size, mostly for the ions' polarisation beyond it. The motion and its forces are only those within the cell. By the forces that set off that motion, the phonons' mean energy is 88 meV, and so the Huang–Rhys factor is 5.6. That makes the band 0.49 eV wide at half its height in the cold, and 0.50 eV at 300 K. The two states' parabolas cross 10.0 eV up, which is the classical barrier to capture without light. Any error in HSE06's gap passes into these energies. This capture is at the level (+1/0), 1.37 eV above the valence-band top and 4.90 eV below the conduction-band bottom. That isn't among the levels above, since the state at a charge of 0 misses being stable by 0.41 eV where it comes nearest. In that state, with two unpaired electrons and 67% of the atoms' spin on eight O, it has 6 O at 2.58 to 2.62 Å, where Hf had 6 O at 2.05 Å, and lies 0.5 Å off the site, and 5 O atoms have moved 0.8 to 1.0 Å away from the defect's site.", "At a charge of +2 and −2 at least one starting structure didn't settle, or rearranged the whole cell, and is left out. The spin isn't settled, since with one unpaired electron the charge of +1 lies only about 0.06 eV higher than with three.", "These further numbers aren't settled. States at a charge of +2 and −2 aren't counted, since the whole cell rearranged. If they are counted, then by r²SCAN's own states, at +2, +1, 0, −1 and −2, (+2/−1) lies 1.47 eV above the valence-band top, and (−1/−2) lies 1.64 eV above the valence-band top. The formation energy in mid-gap is then 2.29 eV, under the conditions of growth that favour the defect most.", "The remaining notes are on the crystal's structure and ground state.", "The crystal lies 8 meV per atom above another structure of this formula, one from the Materials Project in space group C2/m."], "on_the_method": {"known_error": "This sort of defect wasn't checked systematically, but donors' levels deeper than 0.1 eV were 0.4 eV from measured ones on average, and anion vacancies' 0.6 eV; formation energies were 0.5 eV off for Schottky and Frenkel pairs, nearly all in halides, and a like calculation of neutral oxygen vacancies was 0.8 eV off."}}, "run_times": {"this_property": ["Our DFT code, r²SCAN single point (12 atoms, 75 k-points): 4 s on 4 vCPUs (AMD EPYC).", "Our DFT code, HSE06 single point with band energies (12 atoms, 36 k-points, bands at 1 k-point): 23 s on 16 vCPUs (AMD EPYC).", "Our DFT code, r²SCAN single point with band energies (12 atoms, 144 k-points, bands at 4 k-points): 5 s on 4 vCPUs (AMD EPYC).", "Our DFT code, r²SCAN DFPT Γ-point phonons, permittivity and Born charges with their ground state (12 atoms, 75 k-points, further k-points of its own for the field's response): 17 s on 16 vCPUs (AMD EPYC).", "pydefect, finite-size charge corrections, 17 runs: 2 to 4 s each on 4 vCPUs, summing to 46 s.", "Its runs, timed or not, include those on the perfect crystal, and any on an element, but not those behind its hull of competing phases."]}}